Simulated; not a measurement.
{"formula": "La8GaAl7O24", "space_group": "Pm-3m", "property": "refractive index and optical absorption", "method": {"name": "r²SCAN by independent particles, moved to HSE06's gap, without excitons, local fields, phonons or spin–orbit coupling", "program": "dft", "known_error": "In our tests on 54 crystals with direct gaps over 1.2 eV, it missed the refractive index measured below the gap by 3% on average, while Abbe numbers were about a quarter too high, and absorption near the edge was often only half the measured."}, "notes": ["r²SCAN misplaces the f levels of La, so the transitions from or to them are unreliable.", "The remaining notes are on the crystal's structure and ground state.", "The gap in r²SCAN is typically 20 to 30% too narrow, by our tests."], "structure": {"cell": {"a": 7.597}, "sites": [["La", "8g", 0.2506, 0.2506, 0.2506], ["Ga", "1a", 0, 0, 0], ["Al", "1b", 0.5, 0.5, 0.5], ["Al", "3c", 0, 0.5, 0.5], ["Al", "3d", 0.5, 0, 0], ["O", "6e", 0.2553, 0, 0], ["O", "6f", 0.2504, 0.5, 0.5], ["O", "12h", 0.2507, 0.5, 0]], "relaxed_in": "r²SCAN", "starting_structure": "a calculated one from the Materials Project"}, "values": {"refractive_index_at_long_wavelengths": 2.04, "electronic_permittivity": 4.18, "refractive_index_at_589_nm": 2.08, "abbe_number": 42, "onset_of_direct_absorption_at_1_per_μm_eV": 5.74, "onset_above_band_gap_eV": 0.9, "onset_of_direct_absorption_at_10_per_μm_eV": 5.83, "direct_absorption_at_589_nm_per_μm": 0, "efficiency_of_an_ideal_solar_cell_0.5_μm_thick_by_direct_absorption_percent": 0.0}, "ground_state": {"method": "r²SCAN", "program": "dft", "energy_above_hull_meV_per_atom": 8, "magnetic_order": "none"}, "notes_on_the_results": {"notes": ["Every transition is moved up by 0.84 eV, which makes the least direct gap 4.84 eV, as in HSE06. That is also its band gap. The calculated cell is nearly 8 copies of a smaller one, whose bands it folds together, so the least direct gap here may be an indirect gap of that smaller cell.", "The transition across r²SCAN's least direct gap, at Γ in this cell's folded zone, is forbidden or nearly so: its Kane energy 2|p|²/m is under 0.01 eV. The first transition at that point whose mean Kane energy is 1 eV or more lies 0.92 eV higher.", "Direct absorption that is under 1 per μm, but can still matter in a thick piece, begins at the least direct gap of 4.84 eV.", "Up to 12 eV, the mean ε₂, smoothed by 0.1 eV, has peaks of 5.0 at 6.8 eV, 7.4 at 8.7 eV and 5.3 at 10.6 eV.", "The onsets share the error of HSE06's gap. In our tests on crystals other than halides to which it gave 4 to 6 eV, HSE06 missed 14 measured band gaps by 0.4 eV on average, nearly always too narrow, and 28 edges of absorption by as much, either way."]}, "run_times": {"this_property": ["HSE06 single point with band energies (40 atoms, 3×3×3 k-mesh, bands at 3 k-points): 52 s on 16 vCPUs (AMD EPYC).", "r²SCAN single point with independent-particle optics (40 atoms, 54 k-points, 332 bands, k·p interpolation between the k-points): 3.0 min on 4 vCPUs (AMD EPYC).", "r²SCAN single point with independent-particle optics (40 atoms, 54 k-points, 1 k-point for the optics, 159 empty bands): 42 s on 4 vCPUs (AMD EPYC).", "Together these used 29 vCPU-minutes."]}}